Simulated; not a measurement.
{"formula": "KNd(SO4)2·H2O", "space_group": "P2_1/c", "property": "point defect", "of": {"defect": "Mg on Nd's site"}, "method": {"name": "r²SCAN supercell at one k-point, searched from several starting structures in PBEsol, corrected for its size, and set against HSE06's band edges", "program": "VASP 6.6.1, with our DFT code for the band edges and the permittivity, and pydefect 0.10.1 for the correction", "known_error": "Twenty-four acceptors' levels were 0.26 eV from measured ones on average, and mostly too deep; formation energies were 0.5 eV off for Schottky and Frenkel pairs, nearly all in halides, and a like calculation of neutral oxygen vacancies was 0.8 eV off."}, "notes": ["Charges from +1 to −1 were calculated, in a supercell of 120 atoms whose images lie 10.5 Å apart. There, at one mean-value k-point, away from Γ, VASP relaxed ten defect structures with PBEsol, and then, with r²SCAN, the best at each charge that the defect held. A relaxation stops, often at its first step in the second functional, once it is predicted to gain under 4 meV more in the first or 8 meV in the second, and that gain is counted. One that runs out of steps may have up to 50 meV left. The size correction (after Kumagai and Oba) uses a static permittivity of 6.6 to 8.0 by axis.", "Only the nearest neighbours are listed, so longer bonds may be left out.", "The remaining notes are on the crystal's structure and ground state.", "Nd is calculated as trivalent, with its 4f electrons held in the core, so their moment and levels are left out. Its PAW file is pslibrary's, regenerated with an added f projector that was set by agreement with VASP.", "The gap in r²SCAN is usually too narrow, but the 4f levels that are left out, above all Pr's and Tb's, can really lie inside a wide gap, and make the real one narrower still."], "caution": "Some of these results are doubtful; see the notes after them.", "values": {"stable_charges": null, "transition_levels": null, "formation_energy_with_fermi_level_at_valence_band_top_eV": null, "formation_energy_with_fermi_level_in_mid_gap_eV": null}, "structure": {"cell": {"a": 10.061, "b": 8.497, "c": 10.285, "beta": 118.18}, "sites": [["K", "4e", 0.2149, 0.1845, 0.1907], ["Nd", "4e", 0.2653, 0.6602, 0.0363], ["H", "4e", 0.2734, 0.5147, 0.4254], ["H", "4e", 0.4015, 0.4937, 0.5868], ["S", "4e", 0.0467, 0.6313, 0.1771], ["S", "4e", 0.4822, 0.687, 0.8923], ["O", "4e", 0.0483, 0.746, 0.0688], ["O", "4e", 0.0668, 0.7112, 0.3122], ["O", "4e", 0.0994, 0.049, 0.3868], ["O", "4e", 0.1743, 0.5211, 0.2113], ["O", "4e", 0.3027, 0.5412, 0.5278], ["O", "4e", 0.3329, 0.6082, 0.8333], ["O", "4e", 0.4036, 0.0831, 0.6128], ["O", "4e", 0.4671, 0.6742, 0.2983], ["O", "4e", 0.4755, 0.2634, 0.9555]], "relaxed_in": "r²SCAN", "starting_structure": "a calculated one from the Materials Project"}, "ground_state": {"method": "r²SCAN", "program": "our DFT code", "energy_above_hull_meV_per_atom": 2, "magnetic_order_without_4f_moments": "none"}, "notes_on_the_results": {"notes": ["The band edges are HSE06's, by our DFT code, 7.5 eV apart. Aligned by the mean electrostatic potential, HSE06's valence-band top lies 0.83 eV below r²SCAN's, and its conduction-band bottom 0.33 eV above r²SCAN's, whose gap is 6.37 eV with the supercell's settings. The 4f electrons of Nd are held in the core, so any band edge, level or trapping that they would bring is left out. Unless it is said below, a deep level stays put while those edges move, so its depth changes by that edge's shift.", "The defect's levels aren't settled, since at a charge of +1 a run didn't finish or didn't settle.", "The study goes on without counting those runs of the defect, so none of the numbers below is settled. As the Fermi level rises through the gap, the defect's charge goes from 0 to −1. (0/−1) lies 2.11 eV above the valence-band top and 5.43 eV below the conduction-band bottom: its hole traps itself on a pair of O that were 2.43 Å apart. That comes from the closed shell's own orbital, counted from the band edge, which avoids the self-interaction that spreads such a carrier. This level moves with that edge, so HSE06's shift is no part of its depth. A missing state could only deepen the acceptor level.", "At a charge of −1, it has 6 O at 2.01 to 2.17 Å, where Nd had 9 O at 2.41 to 2.65 Å (of which 3 O are now 3.23 to 3.63 Å away), and lies 0.6 Å off the site, and one H atom has moved 1.2 Å towards the defect's site. At a charge of 0 the defect has the trapped hole. It is shared by two O, which close from 2.43 to 2.20 Å and hold 48% and 43% of its orbital.", "Formation energy, not settled: 0.01 eV with the Fermi level in mid-gap (1.67 eV at the valence-band top and −3.75 eV at the conduction-band bottom), under the conditions of growth that favour the defect most, with chemical potentials, counted from the elements at 0 K, of −6.22 eV for Mg and −9.68 eV for Nd, in equilibrium with O₂ gas at 1000 K and 1 bar, solid H₂O from the Materials Project, solid KNd(SO₄)₂ from the Materials Project, solid MgSO₄·7H₂O from the Materials Project and solid KHSO₄ from the Materials Project. Where the energy is below zero, the defect would form until it had moved the Fermi level. These energies put the crystal 2 meV per atom above its competing phases of other formulas, which is within the functional's error, so it is taken as level with them, which narrows the chemical potentials' range or fixes them.", "At a charge of 0 the defect can capture an electron from the conduction-band bottom, which frees 5.43 eV. Its luminescence isn't settled, since its levels aren't, so these numbers are only for information. The atoms then move, by 4.8 amu^½ Å in mass-weighted distance, and give 1.78 eV to phonons, so the emission peaks at 3.64 eV. Of that relaxation, 0.43 eV is the correction for the cell's size, mostly for the ions' polarisation beyond it. The motion and its forces are only those within the cell. By the forces that set off that motion, the phonons' mean energy is 90 meV, and so the Huang–Rhys factor is 20. That makes the band 0.94 eV wide at half its height in the cold, and 0.97 eV at 300 K. The two states' parabolas cross 1.9 eV up, which is the classical barrier to capture without light. Any error in HSE06's gap passes into these energies.", "At a charge of +1 at least one starting structure didn't settle, or rearranged the whole cell, and is left out."]}, "run_times": {"this_property": ["Our DFT code, r²SCAN single point (60 atoms, 16 k-points): 17 s on 16 vCPUs (Intel Xeon).", "Our DFT code, HSE06 single point (60 atoms, 8 k-points): 2.2 min on 32 vCPUs (AMD EPYC).", "Our DFT code, r²SCAN single point with band energies (60 atoms, 36 k-points, bands at 4 k-points): 14 s on 16 vCPUs (AMD EPYC).", "Our DFT code, r²SCAN DFPT Γ-point phonons, permittivity and Born charges with their ground state (60 atoms, 16 k-points): 63 min on 16 vCPUs (AMD EPYC).", "pydefect, finite-size charge corrections, 19 runs: 2 to 5 s each on 4 vCPUs, summing to 59 s.", "Its runs, timed or not, include those on the perfect crystal, and any on an element, but not those behind its hull of competing phases."]}}